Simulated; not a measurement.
{"formula": "Cu2Au4GaSb", "space_group": "R-3m", "property": "relaxed structure and formation energy", "method": {"name": "r²SCAN", "program": "dft", "known_error": "On alloys and other crystals with few anions or none in our tests, it missed measured formation enthalpies by 0.05 eV per atom and volumes by 1.5% on average. Its competing phases and elements may have used any of our builds. Put on one zero, their energies agreed within 0.13 meV per atom in nine of ten, but about one magnetic run in fifty ended in another state."}, "notes": ["A learned potential took the relaxation's first steps, and DFT finished it. No distortion of lower symmetry was looked for, except any that an order of spins or orbitals brings, so the crystal may be unstable against one.", "The values with spin–orbit coupling rest on a further run, with no atom moved. All the others leave it out.", "The hull is built from a list of measured and predicted phases of these elements, in the same method. Most of those were relaxed by a learned potential and then loosely by DFT, which in a few left the potential's cell as it was.", "In our tests the cohesive energies of 22 transition metals missed by 0.4 eV per atom on average, and a compound carries its elements' errors in proportion.", "The states at the Fermi level are averaged over about 0.1 eV.", "A label such as Au1 counts that element's sites, in the structure's order.", "Our list of phases has no other structure of this formula, so none was compared."], "values": {"formation_energy_eV_per_atom": 0.028, "energy_above_hull_meV_per_atom": 125, "cohesive_energy_eV_per_atom": 3.33, "band_gap_eV": 0.0, "states_at_fermi_level_per_eV_per_atom": 0.3, "unenhanced_sommerfeld_coefficient_mJ_per_K2_per_mol_of_atoms": 0.71, "density_g_per_cm3": 13.33, "volume_Å3_per_atom": 17.23, "magnetic_order": "none", "formation_energy_with_spin_orbit_eV_per_atom": 0.026, "band_gap_with_spin_orbit_eV": 0.0, "states_at_fermi_level_with_spin_orbit_per_eV_per_atom": 0.3, "dimensions_of_bonding": 3, "is_polar": false, "nearest_neighbours_Å": {"Cu–Au": 2.68, "Au–Ga": 2.7, "Au–Sb": 2.9}, "neighbours": {"Cu": "7 Au (3 at 2.68, 3 at 2.69 and 1 at 2.76 Å), 3 Ga at 3.12 Å and 3 Sb at 3.42 Å", "Au1": "3 Cu at 2.68 Å, 1 Ga at 2.71 Å, 3 Sb at 2.90 Å and 3 Au at 3.10 Å", "Au2": "4 Cu (3 at 2.69 and 1 at 2.76 Å), 3 Ga at 2.70 Å, 6 Au (3 at 3.10 and 3 at 3.15 Å) and 1 Sb at 3.20 Å", "Ga": "8 Au (6 at 2.70 and 2 at 2.71 Å) and 6 Cu at 3.12 Å", "Sb": "8 Au (6 at 2.90 and 2 at 3.20 Å) and 6 Cu at 3.42 Å"}, "lowest_mixture_of_other_formulas": [{"formula": "CuAu", "space_group": "P4/mmm", "share_of_atoms": 0.5, "formation_energy_eV_per_atom": -0.055, "structure_is_from": "the Materials Project"}, {"formula": "Au3Ga2", "space_group": "Pnma", "share_of_atoms": 0.312, "formation_energy_eV_per_atom": -0.187, "structure_is_from": "Alexandria"}, {"formula": "AuSb2", "space_group": "Pa-3", "share_of_atoms": 0.188, "formation_energy_eV_per_atom": -0.059, "structure_is_from": "the Materials Project"}], "energy_above_that_mixture_meV_per_atom": 125}, "structure": {"cell": {"a": 4.388, "c": 24.792}, "sites": [["Cu", "6c", 0, 0, 0.2596], ["Au", "6c", 0, 0, 0.1095], ["Au", "6c", 0, 0, 0.3709], ["Ga", "3a", 0, 0, 0], ["Sb", "3b", 0, 0, 0.5]], "relaxed_in": "r²SCAN", "before_relaxation": {"source": "a calculated one from the Alexandria database", "space_group": "R-3m", "cell": {"a": 4.457, "c": 24.769}, "sites": [["Cu", "6c", 0, 0, 0.2577], ["Au", "6c", 0, 0, 0.1114], ["Au", "6c", 0, 0, 0.3714], ["Ga", "3a", 0, 0, 0], ["Sb", "3b", 0, 0, 0.5]]}}, "notes_on_the_results": {"notes": ["The formation energy is relative to fcc Cu, fcc Au, α-Ga and rhombohedral Sb.", "No lower state came from starting with parallel spins."]}, "run_times": {"relaxation_and_ground_state": ["The learned potential PET-MAD, first guess at the structure, which DFT may not use (8 atoms): 12 s on 4 vCPUs (AMD EPYC).", "r²SCAN single point, 5 runs (8 atoms): from 6 s (256 k-points, light settings) to 15 s (81 k-points, spin-polarised) on 4 vCPUs, summing to 48 s.", "r²SCAN relaxation (8 atoms, 338 k-points, 7 steps): 23 s on 16 vCPUs (Intel Xeon).", "r²SCAN single point with band energies (8 atoms, 392 k-points, bands at 180 k-points): 10 s on 16 vCPUs (Intel Xeon).", "r²SCAN single point with density of states (8 atoms, 196 k-points, 1,568-point k-mesh for the density of states): 32 s on 4 vCPUs (Intel Xeon).", "r²SCAN+SOC single point with density of states (8 atoms, 196 k-points, 1,568-point k-mesh for the density of states): 35 s on 16 vCPUs (Intel Xeon).", "Together these used 24 vCPU-minutes."]}}